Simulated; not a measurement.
{"formula": "Y2O3", "space_group": "Pnma", "property": "Bader charges", "method": {"name": "r²SCAN, with Bader's analysis of the density", "program": "our DFT code", "known_error": "In our tests on over 100 crystals, our DFT code's and VASP's mean charges of an element differed by 0.01 e in the median, and by about 0.3 e at most, in perchlorates, where our DFT code's match a calculation with all the electrons."}, "notes": ["A Bader charge is not an oxidation state: in a salt it's usually smaller, and in an alloy it also counts how the atoms share the space.", "Our own script averages the atoms' charges, and gives any maximum of the density on a bond between two like atoms of a non-metal or metalloid to those atoms.", "The remaining notes are on the crystal's structure and ground state.", "The gap in r²SCAN is typically 20 to 30% too narrow, by our tests."], "caution": "The crystal's structure or ground state is in some doubt; see the notes after the results.", "structure": {"cell": {"a": 5.975, "b": 3.315, "c": 12.926}, "sites": [["Y", "4c", 0.1822, 0.25, 0.198], ["Y", "4c", 0.2594, 0.25, 0.9492], ["O", "4c", 0.0255, 0.25, 0.3916], ["O", "4c", 0.1287, 0.25, 0.7806], ["O", "4c", 0.3614, 0.25, 0.5631]], "relaxed_in": "r²SCAN", "starting_structure": "a calculated one from the Materials Cloud three-dimensional crystals database, as copied in the data set Massive Atomic Diversity"}, "values": {"mean_charges_e": {"Y": 2.18, "O": -1.45}, "mean_basin_volumes_Å3": {"Y": 12.1, "O": 13.3}}, "ground_state": {"method": "r²SCAN", "program": "our DFT code", "energy_above_hull_meV_per_atom": 101, "magnetic_order": "none"}, "notes_on_the_results": {"notes": ["The remaining notes are on the crystal's structure and ground state.", "The crystal lies 101 meV per atom above another structure of this formula, a measured one (COD 1513300) in space group Ia-3."]}, "run_times": {"this_property": ["Our DFT code, r²SCAN single point with Bader charges (20 atoms, 160 k-points): 22 s on 4 vCPUs (AMD EPYC)."]}}